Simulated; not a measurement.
{"fragment": "SiH", "formula": "SiH", "covered_by": "F*, 12 in the cell, or 10.7 a nm²", "face": "Mo(110)", "about": "Part of a network of reactions for the thermal atomic layer deposition of Mo on itself. The slab was cut from the crystal at rev-vdW-DF2's lattice (a = 3.149 Å), and is 6.7 Å thick, with its lowest 50% of atoms held. In rev-vdW-DF2's tests of this slab with Cl, CO and an adatom, a finer k-mesh than the energies' moved an energy of adsorption by up to 0.03 eV (1.5%), a wider cell (where the site was the same) by 0.02 eV (0.8%), and more held layers by 0.02 eV (0.9%), where the percentages are of those energies' mean size. ", "method": "Plane-wave PAW DFT in our DFT code. rev-vdW-DF2 made the structures and vibrations, from starts that learned potentials proposed, and r²SCAN+rVV10, optB88-vdW and RPBE are single points on those structures. optB88-vdW is close kin to rev-vdW-DF2, so their agreement shows little. RPBE has no dispersion, so it binds large fragments too weakly, to the slab and to each other. A star marks what is adsorbed. Energies are electronic, with no zero-point energy unless they say so. PET-MAD ran with D3 dispersion. The slab is Mo64, with its lowest 32 atoms held, in a cell of 1.12 nm² by 22.5 Å, with a dipole correction. Its k-mesh is 2×2 shifted for structures and 3×3 for energies, which are extrapolated from a Gaussian smearing of 0.2 eV. Each energy had a search for lower electronic states. rev-vdW-DF2's also tested for a magnet, and the other methods have spin only where it found one. In a bond or a structure the slab's atoms are marked (s) and the layer's (l), and z is from the slab's highest atom under the layer alone. Atoms count as bonded within 1.22 times the sum of their covalent radii plus 0.1 Å, and hollows of different stacking aren't told apart. Wavenumbers are with the slab held still, so by the reduced mass the stretch of a bond to one of its atoms is too low, by up to about half where that atom is much the lighter. The layer is held still too, so the stretch of a heavy atom's bond to one of its light atoms can be several times too low. The layer's copies are spectators, and whatever the equation names is added to them. Every structure has that same count, which stay whole on the slab but are arranged anew, and its energy is taken against the layer alone, as its own search arranged it, which needn't be the lowest way. What is added can squeeze the spectators into the rest of a small cell, which can cost more than on a wide face at this coverage. Only a metal atom that is added, bare or in a complex, may bond to spectators, and not if one of its ligands is their like. Any other bond to one counts as another species, and so as another step. Whether such a layer would form, or last at a process's temperature, isn't tested here.", "the_layer_alone_in_rev-vdW-DF2": {"copies_by_their_bonds": {"F to 3 Mo": 8, "F to 2 Mo": 4}}, "known_errors": ["Against 9 binding energies of H, O and small molecules on Ru, Rh and Ir, derived from measurements, the mean absolute error was 0.33 eV (29% of the mean size) in rev-vdW-DF2, 0.49 (43%) in r²SCAN+rVV10, 0.33 (29%) in optB88-vdW and 0.29 (25%) in RPBE. In rev-vdW-DF2, all of them were too strong. RPBE's error is mostly that of NH₃ and two alkanes, which it binds too weakly or not at all. In rev-vdW-DF2, 7 differences between them of over 0.2 eV (0.61 on average) were 25% off, and 100% had the right sign. So rev-vdW-DF2 missed our pass mark (0.2 eV and 25%, with differences under 50% off and 85% right in sign). Trends between faces are barely tested. No measured case had a halogen, a precursor or a large ligand, or was on Mo or a compound.", "That check is of clean faces. Among spectators only two values were checked, water's binding among O on Ru and CO's barrier to burning among O on Rh (with 0.44 of a layer, against the measured 0.5), and the mean absolute error was 0.18 eV (20% of the mean size) in rev-vdW-DF2, 0.33 (37%) in r²SCAN+rVV10, 0.18 (21%) in optB88-vdW and 0.27 (30%) in RPBE. These are too few for a pass.", "A lower arrangement may exist. A fragment that is no step's reactant has seldom had such a start.", "Of 161 random states and tops on covered faces, a search twice as long from another seed found one lower by over 0.1 eV for 29 (18%), by 1.12 eV at most, and only a higher one for 25. It found one for 1 of the 2 that had none.", "In 14 random cases with no spin in the narrower cells, VASP's r²SCAN+rVV10 gave the saddles' heights over their two ends within 0.008 eV of this program's on average (1.0% of their mean size), and 0.04 eV at worst."], "search": "The learned potential PET-MAD relaxed 56 starts, and then 32 changes to the lowest. Some were set aside, as it broke up (1 start). Another learned potential relaxed the lowest again. DFT relaxed 5 of the proposed structures.", "reaction": "SiH4(g) → SiH* + 1.5 H2(g)", "its_energy_eV": {"covered": {"rev-vdW-DF2": -1.14, "r²SCAN+rVV10": -1.17, "optB88-vdW": -0.99, "RPBE": -0.85, "range": "0.32 eV, 31% of their mean size (0.18 eV without RPBE)", "signs": "agree"}, "clean": {"rev-vdW-DF2": -1.5, "r²SCAN+rVV10": -1.63, "optB88-vdW": -1.39, "RPBE": -1.2}}, "rise_from_the_clean_face_eV": {"rev-vdW-DF2": 0.35, "r²SCAN+rVV10": 0.45, "optB88-vdW": 0.4, "RPBE": 0.35, "range": "0.10 eV, 26% of their mean size (0.10 eV without RPBE)", "signs": "agree"}, "in_rev-vdW-DF2": {"bonded": "Si to 4 Mo", "bonded_on_the_clean_face": "Si to 4 Mo", "bonds_to_the_slab_Å": {"Si1–Mo(s)": [2.45, 2.48, 2.76, 2.81]}, "own_bonds_Å": {"Si1–H2": 1.5}, "bader_charge_e": -0.21, "bader_charges_e": {"Si1": 0.38, "H2": -0.59}, "work_function_eV": {"the_layer_alone": 5.59, "with_it": 5.87}, "wavenumbers_cm-1": "151 225 362 424 434 2114", "to_the_nearest_spectators_Å": ["Si1–F(l) 3.42", "Si1–F(l) 3.46", "Si1–F(l) 4.02"], "structure_Å": "Si1 0.00 0.00 1.70; H2 -0.04 0.07 3.19; Mo(s) -0.86 -1.30 -0.19; Mo(s) -1.83 1.25 -0.03; Mo(s) 1.84 -1.16 -0.01; Mo(s) 0.87 1.34 -0.19; F(l) -3.34 0.69 1.42; F(l) 3.16 -1.41 1.62; F(l) 1.42 3.76 1.66"}, "run_times": ["a search for a fragment's layers with the learned potential PET-MAD (90 atoms): 5,253 s on 16 vCPUs (AMD EPYC).", "anneals by molecular dynamics, and relaxations with a learned potential, and not DFT (76 atoms): 202 s on one shared H100.", "relaxations with a learned potential, and not DFT, 2 runs (76 to 78 atoms): 2 to 3 s each on one shared H100.", "rev-vdW-DF2 relaxation of a slab in our DFT code, 10 runs (76 to 78 atoms): 44 to 314 s each on 16 vCPUs (AMD EPYC, Intel Xeon).", "rev-vdW-DF2 single point on a slab in our DFT code, with a search for lower electronic states, 3 runs (76 to 78 atoms): 23 to 281 s each on 16 vCPUs (AMD EPYC).", "a search for a fragment's poses with the learned potential PET-MAD (66 atoms): 51 s on 16 vCPUs (AMD EPYC).", "a search for a fragment's poses among spectators with the learned potential PET-MAD (78 atoms): 220 s on 16 vCPUs (AMD EPYC).", "r²SCAN+rVV10 single point on a slab in our DFT code, with a search for lower electronic states, 2 runs (76 to 78 atoms): 151 to 183 s each on 16 vCPUs (AMD EPYC, Intel Xeon).", "optB88-vdW single point on a slab in our DFT code, with a search for lower electronic states, 2 runs (76 to 78 atoms): 45 to 70 s each on 16 vCPUs (AMD EPYC, Intel Xeon).", "RPBE single point on a slab in our DFT code, with a search for lower electronic states, 2 runs (76 to 78 atoms): 31 to 153 s each on 16 vCPUs (AMD EPYC, Intel Xeon).", "rev-vdW-DF2 force constants of an adsorbate by finite differences in our DFT code (78 atoms): 181 s on 16 vCPUs (AMD EPYC)."]}